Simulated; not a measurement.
{"formula": "CuCrHfS4", "space_group": "Imma", "property": "lattice thermal conductivity", "of": {"temperature_K": 600}, "method": {"name": "the phonons' Boltzmann equation with three-phonon, four-phonon and isotope scattering but none by spins, and wave-like tunnelling between branches, on forces from r²SCAN", "program": "The DFT code, phono3py 4.13 and FourPhonon 1.3, with our own scripts for the force constants", "known_error": "In our test of r²SCAN near 300 K on 7 crystals with such strongly damped phonons, it was typically a factor of 1.4 from the measured value, and mostly too low. None of those was a metal or a magnet, or held hydrogen."}, "notes": ["The crystal is taken as perfectly ordered, and any mixing of its elements on one kind of site, as in a solid solution, would usually lower the conductivity, and greatly if their masses differ widely.", "The conductivity is a mean over directions, for the perfect lattice as it is at 0 K, whether or not that survives to this temperature.", "The forces are those of the antiferromagnetic state that was calculated, at 0 K. Heat that the spins carry is left out, and so is their scattering of phonons. That scattering would lower the lattice's part, above all where the spins are disordered. In our test at 300 K, MnF₂, MnO and MnTe, and NiO and Fe₂O₃ with a U, came out at 0.7 to 1.4 times their measured conductivities, but Cr₂O₃ at 3.4 times.", "The strongest bonds set the cubic forces' share, which says little of a loosely held atom.", "The carriers' medians are weighted by the heat that each mode carries, and that of the free path needn't be the product of the other two. These medians follow whichever modes still carry the heat, so more scattering can raise them.", "Branches are counted from the lowest at each wavevector.", "The phonons' mesh has 490 wavevectors, and a listed mode's share of the heat is that of all its equivalent wavevectors together. The modes nearest Γ also stand for the longer waves that the mesh misses, so their shares, and those of the lowest frequencies, depend on the mesh. The four-phonon rates are sampled at random, so the lifetime and share of a mode that is scattered mostly that way can be far off.", "Tunnelling between branches is in the conductivity, and is left out of the shares of the heat and of the medians.", "An element's sites are numbered in the order in which the structure lists them.", "The heat capacity and the diffusivity too are the vibrations' alone.", "Wavevectors q are in the reciprocal axes of the conventional cell.", "The values leave out spin–orbit coupling.", "The remaining notes are on the crystal's structure and ground state.", "r²SCAN can choose the wrong magnetic order, or give one to a crystal that really has none."], "caution": "Some of these results are doubtful; see the notes after them.", "structure": {"cell": {"a": 7.211, "b": 7.183, "c": 10.086}, "sites": [["Cu", "4e", 0, 0.25, 0.6201], ["Cr", "4a", 0, 0, 0], ["Hf", "4c", 0.25, 0.25, 0.25], ["S", "8h", 0, 0.0028, 0.2425], ["S", "8i", 0.2301, 0.25, 0.9995]], "relaxed_in": "r²SCAN", "starting_structure": "a calculated one from the Materials Project"}, "values": {"conductivity_W_per_m_K": 3.2, "conductivity_by_axis_W_per_m_K": {"a": 3.4, "b": 3.5, "c": 2.7}, "isotopically_pure_conductivity_W_per_m_K": 3.2, "conductivity_in_100_nm_grains_W_per_m_K": 2.0, "conductivity_by_axis_within_one_100_nm_grain_W_per_m_K": {"a": 2.2, "b": 2.2, "c": 1.4}, "frequency_below_which_heat_is_carried_in_100_nm_grains_cm-1": {"50%": 50, "90%": 181}, "percent_of_heat_by_the_lowest_three_branches_in_100_nm_grains": 64, "lattice_thermal_diffusivity_mm2_per_s": 1.5, "isochoric_heat_capacity_MJ_per_m3_K": 2.16, "heat_carriers": {"median_free_path_nm": 59, "median_speed_km_per_s": 2.5, "median_lifetime_ps": 22, "percent_of_heat_capacity_that_carries_half_the_heat": 0.35}, "frequency_below_which_heat_is_carried_cm-1": {"50%": 38, "90%": 132}, "percent_of_heat_by_frequency_cm-1": {"0 to 20": 17, "20 to 40": 39, "40 to 60": 21, "60 to 80": 6, "80 to 100": 5, "100 to 120": 2, "120 to 140": 2, "140 to 160": 2, "160 to 180": 0, "180 to 200": 2, "over 200": 5}, "percent_of_heat_by_branch": {"1": 27, "2": 33, "3": 18, "4": 1, "5": 5, "6": 3, "7 to 42": 13}, "modes_that_carry_the_most_heat": [{"branch": 2, "at": "q = (0, 1/7, 0)", "equivalent_wavevectors": 2, "frequency_cm-1": 20, "speed_km_per_s": 2.9, "lifetime_ps": 110, "percent_of_heat": 3.8}, {"branch": 3, "at": "q = (0, 1/7, 0)", "equivalent_wavevectors": 2, "frequency_cm-1": 34, "speed_km_per_s": 4.9, "lifetime_ps": 39, "percent_of_heat": 3.8}, {"branch": 3, "at": "q = (1/7, 0, 0)", "equivalent_wavevectors": 2, "frequency_cm-1": 36, "speed_km_per_s": 5.2, "lifetime_ps": 31, "percent_of_heat": 3.3}, {"branch": 2, "at": "q = (0, 0, 1/5)", "equivalent_wavevectors": 2, "frequency_cm-1": 20, "speed_km_per_s": 2.8, "lifetime_ps": 100, "percent_of_heat": 3.2}, {"branch": 1, "at": "q = (0, 0, 1/5)", "equivalent_wavevectors": 2, "frequency_cm-1": 18, "speed_km_per_s": 2.5, "lifetime_ps": 120, "percent_of_heat": 3.1}, {"branch": 3, "at": "q = (0, 0, 1/5)", "equivalent_wavevectors": 2, "frequency_cm-1": 32, "speed_km_per_s": 4.6, "lifetime_ps": 36, "percent_of_heat": 3.1}, {"branch": 2, "at": "q = (1/7, 1/7, 1/5)", "equivalent_wavevectors": 8, "frequency_cm-1": 34, "speed_km_per_s": 2.7, "lifetime_ps": 34, "percent_of_heat": 3.0}, {"branch": 2, "at": "q = (1/7, 1/7, 0)", "equivalent_wavevectors": 4, "frequency_cm-1": 28, "speed_km_per_s": 2.8, "lifetime_ps": 56, "percent_of_heat": 3.0}], "heat_capacity_weighted_anharmonic_linewidth_percent_of_frequency": 4.1, "cubic_forces_at_classical_thermal_displacements_percent_of_harmonic": 26, "four_phonon_percent_of_heat_carrying_phonons_scattering": 16, "tunnelling_percent_of_conductivity": 7}, "ground_state": {"method": "r²SCAN", "program": "dft", "energy_above_hull_meV_per_atom": 0, "magnetic_order": "antiferromagnetic"}, "notes_on_the_results": {"notes": ["The force constants were fitted to the forces in 50 randomly displaced supercells, without the long-range forces of Born charges, which couldn't be calculated.", "The conductivity would be 19% higher without four-phonon scattering, and unchanged in the relaxation-time approximation.", "Our own correction for the longest sound waves, which phono3py's mesh samples poorly, gives 18% of the conductivity.", "The grains' walls are taken to scatter every phonon. The conductivity in grains includes 0.23 W/(m K) of tunnelling, which was calculated again with the walls' scattering added to the modes' widths. The values by axis within one grain include tunnelling.", "Tunnelling isn't calculated again for the mean values without four-phonon scattering and with one isotope of each element, but is held at 0.23 W/(m K).", "By the fitted force constants, the lowest optical mode at Γ is 60 cm⁻¹, moving the atoms mostly along b, with 92% of its kinetic energy on Hf; and the lowest mode of the waves that double the cell, at q = (0, 1/2, 1/2), is 41 cm⁻¹, moving the atoms mostly along a, with 80% of its kinetic energy on Hf and 16% on S (14% on S1). A mode can be low because its atoms are heavy, so these shares needn't show which atom is held most loosely.", "At 600 K its phonons are strongly damped. Heat then also shifts their frequencies, which is left out, and can change the value by a third or more.", "A separate calculation of its harmonic spectrum, by frozen waves, found no imaginary mode at its own wavevectors.", "The remaining notes are on the crystal's structure and ground state.", "Without a U, the gap in r²SCAN of a compound with moments on an open d shell can be several times too narrow."]}, "run_times": {"this_property": ["Drawing of randomly displaced supercells: 3 s on 4 vCPUs (AMD EPYC).", "r²SCAN single point, 54 runs (spin-polarised): from 98 s (84 atoms, 12 k-points) to 12 min (140 atoms, 16 k-points) on 16 vCPUs, summing to 3.8 h.", "PBEsol+U single point, 6 runs (28 atoms, 24 k-points, spin-polarised): 28 to 49 s each on 4 vCPUs (AMD EPYC), summing to 3.6 min.", "PBEsol+U single point, 2 runs (28 atoms, spin-polarised): 29 s (72 k-points) and 64 s (128 k-points) on 16 vCPUs.", "PBEsol+U search for the lowest filling of the orbitals (28 atoms, 4 k-points, spin-polarised, light settings): 15 s on 4 vCPUs (AMD EPYC).", "PBEsol+U relaxation (28 atoms, 36 k-points, spin-polarised, 5 steps): 28 s on 16 vCPUs (AMD EPYC).", "PBEsol+U single point with band energies, 3 runs (28 atoms, 72 k-points, spin-polarised): from 21 s (bands at 4 k-points) to 47 s (bands at 70 k-points) on 16 vCPUs (AMD EPYC), summing to 1.7 min.", "phono3py and FourPhonon, phonon Boltzmann transport with three-phonon scattering and randomly sampled four-phonon processes, after a fit of force constants to given forces (14 atoms, 490 three-phonon q-points): 3.6 min on 16 vCPUs (Intel Xeon).", "Together these used 63 vCPU-hours."]}}